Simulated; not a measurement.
{"formula": "BaAg2SnAs", "space_group": "I4mm", "property": "relaxed structure and formation energy", "method": {"name": "r²SCAN+rVV10", "program": "dft"}, "notes": ["A learned potential took the relaxation's first steps, and DFT finished it. No distortion of lower symmetry was looked for, except any that an order of spins or orbitals brings, so the crystal may be unstable against one.", "The values with spin–orbit coupling rest on a further run, with no atom moved. All the others leave it out.", "The hull is built from a list of measured and predicted phases of these elements, in the same method. Most of those were relaxed by a learned potential and then loosely by DFT, which in a few left the potential's cell as it was.", "In our tests the cohesive energies of 22 transition metals missed by 0.4 eV per atom on average, and a compound carries its elements' errors in proportion.", "The states at the Fermi level are averaged over about 0.1 eV.", "Our list of phases has no other structure of this formula, so none was compared."], "values": {"formation_energy_eV_per_atom": -0.532, "energy_above_hull_meV_per_atom": 44, "cohesive_energy_eV_per_atom": 3.55, "band_gap_eV": 0.0, "states_at_fermi_level_per_eV_per_atom": 0.25, "unenhanced_sommerfeld_coefficient_mJ_per_K2_per_mol_of_atoms": 0.59, "density_g_per_cm3": 7.33, "volume_Å3_per_atom": 24.78, "magnetic_order": "none", "formation_energy_with_spin_orbit_eV_per_atom": -0.533, "band_gap_with_spin_orbit_eV": 0.0, "states_at_fermi_level_with_spin_orbit_per_eV_per_atom": 0.25, "dimensions_of_bonding": 3, "is_polar": true, "nearest_neighbours_Å": {"Sn–As": 2.68, "Ag–Sn": 2.76, "Ba–As": 3.51}, "neighbours": {"Ba": "4 As at 3.51 Å and 4 Ag at 3.58 Å", "Ag": "2 Sn at 2.76 Å, 2 As at 2.79 Å, 4 Ag at 3.30 Å and 2 Ba at 3.58 Å", "Sn": "1 As at 2.68 Å and 4 Ag at 2.76 Å", "As": "1 Sn at 2.68 Å, 4 Ag at 2.79 Å and 4 Ba at 3.51 Å"}, "shortest_distances_of_other_pairs_Å": {"Ba–Sn": 3.62}, "lowest_mixture_of_other_formulas": [{"formula": "Ba3Sn2As4", "space_group": "P2_1/c", "share_of_atoms": 0.36, "formation_energy_eV_per_atom": -1.022, "structure_is_from": "the Materials Project"}, {"formula": "Ag", "share_of_atoms": 0.32}, {"formula": "BaAgSn3", "space_group": "I4mm", "share_of_atoms": 0.2, "formation_energy_eV_per_atom": -0.473, "structure_is_by_analogy": true}, {"formula": "BaAgAs", "space_group": "P6_3/mmc", "share_of_atoms": 0.12, "formation_energy_eV_per_atom": -0.948, "structure_is_from": "the Materials Project"}], "energy_above_that_mixture_meV_per_atom": 44}, "structure": {"cell": {"a": 4.671, "c": 11.357}, "sites": [["Ba", "2a", 0, 0, 0], ["Ag", "4b", 0, 0.5, 0.2395], ["Sn", "2a", 0, 0, 0.3688], ["As", "2a", 0, 0, 0.6044]], "relaxed_in": "r²SCAN+rVV10", "before_relaxation": {"source": "a calculated one from the Open Quantum Materials Database", "space_group": "I4mm", "cell": {"a": 4.72, "c": 11.501}, "sites": [["Ba", "2a", 0, 0, 0], ["Ag", "4b", 0, 0.5, 0.2407], ["Sn", "2a", 0, 0, 0.3716], ["As", "2a", 0, 0, 0.6079]]}}, "notes_on_the_results": {"notes": ["Through its 4 As, Ba shares edges with 4 Ba, and corners with 4 Ba (Ba–As–Ba 140°). That count leaves out Ag and Sn.", "The formation energy is relative to bcc Ba, fcc Ag, grey Sn and grey As.", "No lower state came from starting with parallel spins."], "on_the_method": {"known_error": "On compounds with a large volume per atom in our tests, it missed measured formation enthalpies by 0.06 eV per atom and volumes by 1.7% on average. Its competing phases and elements may have used any of our builds. Put on one zero, their energies agreed within 0.13 meV per atom in nine of ten, but about one magnetic run in fifty ended in another state."}}, "run_times": {"relaxation_and_ground_state": ["The learned potential PET-MAD, first guess at the structure, which DFT may not use (5 atoms): 16 s on 4 vCPUs (AMD EPYC).", "r²SCAN+rVV10 single point, 5 runs (5 atoms): from 7 s (75 k-points, spin-polarised) to 15 s (864 k-points) on 4 vCPUs (AMD EPYC), summing to 55 s.", "r²SCAN+rVV10 relaxation (5 atoms, 288 k-points, 5 steps): 20 s on 4 vCPUs (AMD EPYC).", "r²SCAN+rVV10 relaxation (5 atoms, 864 k-points, 5 steps): 12 s on 16 vCPUs (AMD EPYC).", "r²SCAN+rVV10 single point with band energies (5 atoms, 400 k-points, bands at 153 k-points): 22 s on 4 vCPUs (AMD EPYC).", "r²SCAN+rVV10 single point with density of states (5 atoms, 147 k-points, 1,176-point k-mesh for the density of states): 22 s on 4 vCPUs (AMD EPYC).", "r²SCAN+rVV10+SOC single point with density of states (5 atoms, 147 k-points, 1,176-point k-mesh for the density of states): 20 s on 16 vCPUs (AMD EPYC).", "Together these used 18 vCPU-minutes."]}}